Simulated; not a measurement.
{"formula": "Sc5Pd6Cu", "space_group": "Immm", "property": "plasma frequency and Fermi velocity", "method": {"name": "r²SCAN", "program": "The DFT code and BoltzTraP2 26.3.1", "known_error": "In our tests on 28 metals, its plasma frequencies missed the measured ones by 13% in the median and were mostly too high, most of all in the magnets Fe and FeSn, at 1.7 and 2.6 times the measured."}, "notes": ["BoltzTraP2 interpolated the bands from 3112 irreducible k-points. The sums over the Fermi surface are at 300 K, without spin–orbit coupling. The plasma frequency is Drude's, unscreened. All electrons are taken to have one mean free path λ, which isn't calculated. Correlations that make electrons heavier are left out."], "values": {"plasma_frequency_eV": 4.9, "rms_fermi_velocity_1e5_m_per_s": 5.14, "resistivity_times_mean_free_path_1e-16_ohm_m2": 11.2, "lowest_plasma_frequency_eV": 4.83, "highest_plasma_frequency_eV": 5.05, "resistivity_times_mean_free_path_along_best_axis_1e-16_ohm_m2": 10.6, "resistivity_times_mean_free_path_along_worst_axis_1e-16_ohm_m2": 11.8}, "structure": {"cell": {"a": 4.565, "b": 6.598, "c": 13.581}, "sites": [["Sc", "2a", 0, 0, 0], ["Sc", "4i", 0, 0, 0.3491], ["Sc", "4j", 0.5, 0, 0.1726], ["Pd", "4h", 0, 0.2684, 0.5], ["Pd", "8l", 0, 0.2465, 0.1673], ["Cu", "2d", 0.5, 0, 0.5]], "relaxed_in": "r²SCAN", "starting_structure": "a calculated one from the Alexandria database"}, "ground_state": {"method": "r²SCAN", "program": "dft", "energy_above_hull_meV_per_atom": 45, "magnetic_order": "none"}, "notes_on_the_results": {"notes": ["The plasma frequency is 5.05 eV along b, 4.83 along c and 4.83 along a, with a root mean square of 4.90. On their own k-mesh, these sums have 0.59 states per eV and atom at the Fermi level.", "The resistivity times λ is 10.6 × 10⁻¹⁶ Ω m² along b, 11.3 along c and 11.8 along a, with a harmonic mean of 11.2."]}, "run_times": {"this_property": ["r²SCAN single point with band energies, 13 runs (12 atoms, 240 k-points): from 12 s (bands at 66 k-points) to 35 s (bands at 778 k-points) on 16 vCPUs (AMD EPYC), summing to 5.5 min.", "BoltzTraP2, band interpolation and Boltzmann transport, 5 runs (12 atoms, 7 bands): from 4 s (66 irreducible k-points) to 65 s (3,112 irreducible k-points) on 4 vCPUs (AMD EPYC), summing to 92 s.", "Together these used 94 vCPU-minutes."]}}